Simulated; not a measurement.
{"formula": "CsRbNpF6", "space_group": "P-31c", "property": "electric field gradients and quadrupole couplings", "method": {"name": "r²SCAN+U (U = 1 eV on Np)", "program": "dft", "known_error": "In our tests on 74 crystals, none a known magnet or with a U, 83 quadrupole couplings lay typically 10% from the measured ones, but small ones can be far off, and in four salts with nearly degenerate d orbitals Fe's Mössbauer splittings were mostly 1.6 to 3 times too large."}, "notes": ["The gradients are for atoms at rest. Vzz is the tensor's principal value of largest size. A coupling is the size of eQVzz/h, for the isotope's tabulated quadrupole moment Q (Stone, IAEA, INDC(NDS)-0833, 2021).", "Spin–orbit coupling is left out, which can move the gradients at and beside Np. In our tests it moved some heavy elements' by next to nothing, and Bi's in Bi₂Se₃ by over half.", "The gradients are those of the magnetic state, whose order, uneven filling of the orbitals or slight distortion can give a site a gradient or an asymmetry that the structure's symmetry forbids. Where it makes a site's atoms differ, the largest is given. An NQR line leaves out the hyperfine field of that order, which would split it.", "The remaining notes are on the crystal's structure and ground state.", "The ground state's moments on neptunium are the spins alone, without the orbital moments that spin–orbit coupling brings. The real moments on neptunium, and their order, may be quite different, or they may vanish.", "With spin–orbit coupling a gap in r²SCAN+U is usually too narrow, so it needn't be nearer the real one than the gap without.", "r²SCAN+U can choose the wrong magnetic order, or give one to a crystal that really has none."], "caution": "The crystal's structure or ground state is in some doubt; see the notes after the results.", "values": {"sites": {"Cs": {"Vzz_1e21_V_per_m2": 6.08, "asymmetry": 0.0, "isotope": "133Cs", "quadrupole_coupling_size_MHz": 0.505, "highest_NQR_line_MHz": 0.108}, "Rb": {"Vzz_1e21_V_per_m2": 3.83, "asymmetry": 0.0, "Vzz_axis": "along c", "isotope": "87Rb", "quadrupole_coupling_size_MHz": 12.4, "highest_NQR_line_MHz": 6.18}, "Np": {"Vzz_1e21_V_per_m2": null}, "F": {"Vzz_1e21_V_per_m2": 2.88, "asymmetry": 0.11}}}, "structure": {"cell": {"a": 6.948, "c": 10.71}, "sites": [["Cs", "2b", 0, 0, 0], ["Rb", "2c", "1/3", "2/3", 0.25], ["Np", "2d", "2/3", "1/3", 0.25], ["F", "12i", 0.0672, 0.4062, 0.6402]], "relaxed_in": "r²SCAN+U (U = 1 eV on Np)", "starting_structure": "a calculated one from the Alexandria database"}, "ground_state": {"method": "r²SCAN+U", "program": "dft", "energy_above_hull_meV_per_atom": 51, "magnetic_order": "ferromagnetic", "kind_of_order_is_decided_in_this_method": false}, "notes_on_the_results": {"notes": ["In 10²¹ V/m², Vzz comes out as +24.2 (asymmetry 0.00) at Np. That isn't given as a value, since the f shell may be partly filled, and this calculation can't be relied on for which of its orbitals are filled.", "The remaining notes are on the crystal's structure and ground state.", "The magnetic order is undecided, since the lowest states are too close to rank with confidence.", "The electrons with a U may settle in several states, and this is the lowest that a search found in this cell."]}, "run_times": {"this_property": ["r²SCAN+U single point with electric field gradients (18 atoms, 81 k-points, spin-polarised): 16 s on 16 vCPUs (AMD EPYC)."]}}